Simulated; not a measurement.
{"formula": "PuIr3B2", "space_group": "P6/mmm", "property": "orbital make-up of the electronic states", "method": {"name": "r²SCAN, with Löwdin's projections of the states", "program": "our DFT code", "known_error": "In our tests on 61 crystals, our DFT code and VASP agreed within 0.05 eV on a centre and 1 point on a share nine times in ten, but another choice of orbitals often changes a share by 10 to 60% of itself, and typically moves a centre by 0.1 eV, or by 0.3 for an early metal's d and 0.7 for a metal's p."}, "notes": ["Our DFT code projects the states on free atoms' orbitals, made orthogonal by Löwdin's method, and our own script averages over energy, so counts and shares are approximate.", "A shell's centre is the mean energy of the middle 80% of its filled states, over all its element's atoms, and its marks are the means around their 10% and 90% points. Its count includes its share of the bonds, so a formally empty shell has one too.", "Energies are from the Fermi level, and states are counted down to −12 eV, or −17 for Pu 6d and B 2p. A shell may have gaps between its marks, so its centre is a mean and needn't be a level. Weight in a distant band can pull a mark far out, and the centre too.", "In reality the 5f states of Pu are much changed by spin–orbit coupling and by correlation, which are left out, so their figures are only a rough guide.", "Densities of states are of both spins, and are converged to about 5%, except beside narrow peaks and in dips. Those at the Fermi level are averaged over about 0.1 eV, so beside a steep edge they take in its tail.", "The rest of the states lies in shells that aren't named, such as most elements' outer s, or in no orbital, as between the atoms. Most metals' empty p shells aren't projected on, so their neighbours' counts and shares take in part of that weight.", "The d shell of Pu is wide enough to take in part of the neighbours' states, so its weight in the filled states and at the Fermi level can be too high.", "These states are calculated without spin–orbit coupling, which would split Ir 5d.", "The remaining notes are on the crystal's structure and ground state.", "A partly filled 5f shell has several states in r²SCAN, and a calculation can end in one that is up to 0.1 eV per atom above the lowest, with another gap and another ranking of the magnetic orders. In our tests, r²SCAN's volumes for metals with moments on plutonium ran from 6% too small to 10% too large.", "The ground state's moments on plutonium are the spins alone, without the orbital moments that spin–orbit coupling brings. The real moments on plutonium, and their order, may be quite different, and in many such metals they vanish.", "DFT can miss strong correlation in the 5f bands of plutonium, so the real states at the Fermi level may be quite different.", "r²SCAN can give a metal moments that are too large, or that the real one lacks, and can choose the wrong order."], "caution": "The crystal's structure or ground state is in some doubt; see the notes after the results.", "values": {"filled_shells": {"Pu 6d": {"electrons_per_atom": 2.4, "centre_eV": -3.73, "lower_mark_eV": -8.8, "upper_mark_eV": -1.1}, "Pu 5f": {"electrons_per_atom": 5.4, "centre_eV": -1.06, "lower_mark_eV": -2.4, "upper_mark_eV": -0.4}, "Ir 5d": {"electrons_per_atom": 7.8, "centre_eV": -4.11, "lower_mark_eV": -7.4, "upper_mark_eV": -1.8}, "B 2p": {"electrons_per_atom": 2.5, "centre_eV": -5.56, "lower_mark_eV": -8.4, "upper_mark_eV": -2.1}}, "states_at_the_fermi_level_per_eV_per_atom": 0.32, "mean_states_per_eV_per_atom_in_ranges_from_the_fermi_level": {"−1.5 to 0 eV": 0.74, "−0.3 to 0 eV": 0.35, "0 to 0.3 eV": 0.47, "0 to 1.5 eV": 0.64}, "shares_at_the_fermi_level_percent": {"Pu 5f": 51, "Ir 5d": 31, "Pu 6d": 6, "B 2p": 6, "the rest": 5}, "states_at_the_fermi_level_per_eV_per_atom_of_its_element": {"Pu 6d": 0.12, "Pu 5f": 0.99, "Ir 5d": 0.2, "B 2p": 0.058}}, "structure": {"cell": {"a": 5.68, "c": 2.893}, "sites": [["Pu", "1a", 0, 0, 0], ["Ir", "3g", 0.5, 0, 0.5], ["B", "2c", "1/3", "2/3", 0]], "relaxed_in": "r²SCAN", "starting_structure": "a calculated one from the Materials Project"}, "ground_state": {"method": "r²SCAN", "program": "our DFT code", "energy_above_hull_meV_per_atom": 0, "magnetic_order": "antiferromagnetic"}, "notes_on_the_results": {"notes": ["Within 1.5 eV of the Fermi level the density of states, per eV and atom and averaged over about 0.1 eV, is highest (1.48) at −1.45 eV. It stays above half of that from −1.63 to −1.23 eV, which reaches beyond those 1.5 eV. Within 1.5 eV of the Fermi level it is lowest (0.32) at the Fermi level.", "The remaining notes are on the crystal's structure and ground state.", "Spin–orbit coupling takes the ground state's density of states at the Fermi level from 0.32 to 0.66 per eV per atom. So large a change may come from a sharp peak, and is then unreliable."]}, "run_times": {"this_property": ["Our DFT code, r²SCAN single point with density of states (12 atoms, 288 k-points, 1,932-point k-mesh for the density of states, spin-polarised): 74 s on 16 vCPUs (AMD EPYC)."]}}